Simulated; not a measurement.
{"fragment": "Si2H6", "formula": "Si2H6", "covered_by": "Si*, 21 in the cell, or 13.7 a nm²", "face": "NbSi₂(10-12)", "about": "Part of a network of reactions for the thermal atomic layer deposition of NbSi2 on itself. The slab was cut from the crystal at rev-vdW-DF2's lattice (a = 4.810, c = 6.607 Å), and is 7.6 Å thick, with its lowest 52% of atoms held and Si outermost. In rev-vdW-DF2 it had the lowest surface energy, by only 1 to 3%, of 24 endings of 6 low-index faces that aren't polar, each in its smallest cell, at chemical potentials midway between those of the film's equilibria with its two neighbouring solids. In rev-vdW-DF2's tests of this slab with Cl, CO and an adatom, a finer k-mesh than the energies' moved an energy of adsorption by up to 0.006 eV (0.5%), a wider cell (where the site was the same) by 0.01 eV (1.0%), and more held layers by 0.03 eV (2.5%), where the percentages are of those energies' mean size.", "method": "Plane-wave PAW DFT in our DFT code. rev-vdW-DF2 made the structures and vibrations, from starts that learned potentials proposed, and r²SCAN+rVV10, optB88-vdW and RPBE are single points on those structures. optB88-vdW is close kin to rev-vdW-DF2, so their agreement shows little. RPBE has no dispersion, so it binds large fragments too weakly, to the slab and to each other. A star marks what is adsorbed. Energies are electronic, with no zero-point energy unless they say so. PET-MAD ran with D3 dispersion. The slab is Nb27Si60, with its lowest 45 atoms held, in a cell of 1.53 nm² by 27.5 Å, with a dipole correction. Its k-mesh is 2×2 shifted for structures and 3×3 shifted for energies, which are extrapolated from a Gaussian smearing of 0.2 eV. Each energy had a search for lower electronic states. rev-vdW-DF2's also tested for a magnet, and the other methods have spin only where it found one. In a bond or a structure the slab's atoms are marked (s) and the layer's (l), and z is from the slab's highest atom under the layer alone. Atoms count as bonded within 1.22 times the sum of their covalent radii plus 0.1 Å, and hollows of different stacking aren't told apart. Wavenumbers are with the slab held still, so by the reduced mass the stretch of a bond to one of its atoms is too low, by up to about half where that atom is much the lighter. The layer is held still too, so the stretch of a heavy atom's bond to one of its light atoms can be several times too low. The layer serves as the surface. Its atoms stay near their places in the lowest arrangement found in which all touch the slab, and none of the slab's moves by over about 1.8 Å. Each energy is taken against that layer alone. Whatever the equation names is added to the whole layer. Whether such a layer would form, or last at a process's temperature, isn't tested here.", "the_layer_alone_in_rev-vdW-DF2": {"copies_by_their_bonds": {"Si to 1 Nb and 1 Si": 9, "Si to 1 Si": 4, "Si to 2 Nb and 2 Si": 2, "Si to 1 Nb and 3 Si": 2, "Si to 1 Nb and 2 Si": 2, "Si to 2 Nb and 1 Si": 1, "Si to 2 Si": 1}, "contacts_of_bonding_length_between_copies": {"Si–Si": 29}}, "known_errors": ["Against 9 binding energies of H, O and small molecules on Ru, Rh and Ir, derived from measurements, the mean absolute error was 0.33 eV (29% of the mean size) in rev-vdW-DF2, 0.49 (43%) in r²SCAN+rVV10, 0.33 (29%) in optB88-vdW and 0.29 (25%) in RPBE. In rev-vdW-DF2, all of them were too strong. RPBE's error is mostly that of NH₃ and two alkanes, which it binds too weakly or not at all. In rev-vdW-DF2, 7 differences between them of over 0.2 eV (0.61 on average) were 25% off, and 100% had the right sign. So rev-vdW-DF2 missed our pass mark (0.2 eV and 25%, with differences under 50% off and 85% right in sign). Trends between faces are barely tested. No measured case had a halogen, a precursor or a large ligand, or was on Mo or a compound.", "That check is of clean faces. Among spectators only two values were checked, water's binding among O on Ru and CO's barrier to burning among O on Rh (with 0.44 of a layer, against the measured 0.5), and the mean absolute error was 0.18 eV (20% of the mean size) in rev-vdW-DF2, 0.33 (37%) in r²SCAN+rVV10, 0.18 (21%) in optB88-vdW and 0.27 (30%) in RPBE. These are too few for a pass.", "A lower arrangement may exist. A fragment that is no step's reactant has seldom had such a start.", "Of 161 random states and tops on covered faces, a search twice as long from another seed found one lower by over 0.1 eV for 29 (18%), by 1.12 eV at most, and only a higher one for 25. It found one for 1 of the 2 that had none.", "In 14 random cases with no spin in the narrower cells, VASP's r²SCAN+rVV10 gave the saddles' heights over their two ends within 0.008 eV of this program's on average (1.0% of their mean size), and 0.04 eV at worst."], "search": "The learned potential PET-MAD relaxed 40 starts, and then 16 changes to the lowest. The starts brought the free molecule down onto the layer, so a lower form may lie behind a barrier. Another learned potential relaxed the lowest again, with more starts. DFT relaxed 5 of the proposed structures.", "reaction": "Si2H6(g) → Si2H6*", "its_energy_eV": {"covered": {"rev-vdW-DF2": -0.45, "r²SCAN+rVV10": -0.42, "optB88-vdW": -0.54, "RPBE": 0.28, "range": "0.82 eV, 194% of their mean size (0.12 eV without RPBE)", "signs": "differ, but only by RPBE's"}, "clean": {"rev-vdW-DF2": -0.98, "r²SCAN+rVV10": -1.0, "optB88-vdW": -0.82, "RPBE": -0.14}}, "rise_from_the_clean_face_eV": {"rev-vdW-DF2": 0.53, "r²SCAN+rVV10": 0.58, "optB88-vdW": 0.28, "RPBE": 0.41, "range": "0.30 eV, 67% of their mean size (0.30 eV without RPBE)", "signs": "agree"}, "in_rev-vdW-DF2": {"bonded": "no bond to the slab", "bonded_on_the_clean_face": "Si to 2 Nb and 1 Si; H to 1 Nb (×2)", "bonds_to_the_slab_Å": "none, and the nearest contact is 3.02 Å", "own_bonds_Å": {"Si1–H2": 1.5, "Si1–H3": 1.5, "Si1–H4": 1.5, "Si1–Si5": 2.35, "Si5–H6": 1.5, "Si5–H7": 1.49, "Si5–H8": 1.49}, "bader_charge_e": -0.04, "bader_charges_e": {"Si1": 1.91, "H2": -0.66, "H3": -0.65, "H4": -0.64, "Si5": 1.95, "H6": -0.65, "H7": -0.64, "H8": -0.66}, "work_function_eV": {"the_layer_alone": 4.68, "with_it": 4.63}, "wavenumbers_cm-1": "33 38 54 69 75 118 162 355 369 414 597 604 794 874 895 899 911 914 2125 2133 2139 2143 2150 2155", "structure_Å": "Si1 0.00 0.00 4.21; H2 0.35 -0.52 2.86; H3 -1.44 0.42 4.20; H4 0.17 -1.12 5.19; Si5 1.41 1.79 4.79; H6 2.84 1.35 4.72; H7 1.11 2.23 6.19; H8 1.22 2.95 3.87"}, "notes": ["Si2H6* is bound differently on the clean face (Si to 2 Nb and 1 Si; H to 1 Nb (×2)), so the two faces' values are of unlike states."], "doubts": ["Some of these results are doubtful; see the notes after them."], "notes_on_the_results": {"doubts": ["In rev-vdW-DF2 2 of 4 starts of Si2H6* on the clean face didn't stay as they were. The lowest of those became SiH3SiH2* + H*, 0.05 eV above the given state, which may be short-lived.", "On PET-MAD 15 of 40 starts of Si2H6* on the clean face broke up, so it may split as it lands. Its state is only the lowest that stayed whole."]}, "run_times": ["a search for a fragment's layers with the learned potential PET-MAD (120 atoms): 4,608 s on 16 vCPUs (AMD EPYC).", "anneals by molecular dynamics, and relaxations with a learned potential, and not DFT (108 atoms): 109 s on one shared H100.", "relaxations with a learned potential, and not DFT, 2 runs (108 to 116 atoms): 1 to 6 s each on one shared H100.", "rev-vdW-DF2 relaxation of a slab in our DFT code, 9 runs (108 to 116 atoms): 69 to 420 s each on 16 vCPUs (AMD EPYC, Intel Xeon).", "rev-vdW-DF2 single point on a slab in our DFT code, with a search for lower electronic states, 4 runs (108 to 116 atoms): 25 to 641 s each on 16 vCPUs (AMD EPYC, Intel Xeon).", "a search for a fragment's poses with the learned potential PET-MAD (116 atoms): 255 s on 16 vCPUs (AMD EPYC).", "r²SCAN+rVV10 single point on a slab in our DFT code, with a search for lower electronic states, 2 runs (108 to 116 atoms): 257 to 526 s each on 16 vCPUs (Intel Xeon).", "optB88-vdW single point on a slab in our DFT code, with a search for lower electronic states, 2 runs (108 to 116 atoms): 65 to 140 s each on 16 vCPUs (AMD EPYC, Intel Xeon).", "RPBE single point on a slab in our DFT code, with a search for lower electronic states, 2 runs (108 to 116 atoms): 53 to 109 s each on 16 vCPUs (Intel Xeon).", "rev-vdW-DF2 force constants of an adsorbate by finite differences in our DFT code, 2 runs (116 atoms): 414 to 795 s each on 16 vCPUs (AMD EPYC, Intel Xeon)."]}